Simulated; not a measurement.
{"formula": "B6O", "space_group": "Cmcm", "property": "large polarons", "method": {"name": "r²SCAN, by Fröhlich's model and Feynman's solution of it, from the band masses, the Born charges and the vibrations at Γ", "program": "dft", "known_error": "In our tests on six simple semiconductors and halides, the electrons' coupling lay within 20% of the value that follows from measurements in five (listed by Devreese, arXiv:cond-mat/0004497) and was half of it in CuCl (whose measured phonon we took from memory), and holes, edges of d or f bands and compounds of Pb, Bi or Po weren't tested."}, "notes": ["Masses are in electron masses, at the polar phonons' energy from each band edge, and α is the Fröhlich coupling. The model leaves out short-range forces, which can trap a carrier whatever its α.", "Here k is in the reciprocal vectors of the cell that is given.", "The remaining notes are on the crystal's structure and ground state.", "The gap in r²SCAN is typically 20 to 30% too narrow, by our tests."], "values": {"electron_frohlich_coupling": 0.125, "electron_polaron_binding_meV": 15, "electron_polaron_mass_m_e": 0.37, "hole_frohlich_coupling": 0.186, "hole_polaron_binding_meV": 23, "hole_polaron_mass_m_e": 0.69, "mean_longitudinal_polar_phonon_meV": 123}, "structure": {"cell": {"a": 5.372, "b": 8.749, "c": 8.704}, "sites": [["B", "8f", 0, 0.0494, 0.0834], ["B", "8f", 0, 0.2559, 0.0876], ["B", "8g", 0.1653, 0.3242, 0.25], ["B", "8g", 0.1658, 0.9875, 0.25], ["B", "16h", 0.2373, 0.3454, 0.6492], ["O", "8f", 0, 0.3403, 0.561]], "relaxed_in": "r²SCAN", "starting_structure": "a calculated one from the Open Quantum Materials Database"}, "ground_state": {"method": "r²SCAN", "program": "dft", "energy_above_hull_meV_per_atom": 0, "magnetic_order": "none"}, "notes_on_the_results": {"notes": ["ε∞ is 5.60 and ε₀ is 6.28, and 1/ε∞ − 1/ε₀, as a mean over directions, is 0.0197. The longitudinal polar modes that screen most lie between 99 and 140 meV.", "Electrons, at the zone-boundary point k = (0, 1, 0): the conductivity mass is 0.36, and α uses ⟨√m⟩² = 0.35. Summed over the polar modes, α is 0.12, and with a mean phonon of 124 meV the length √(ħ/2mω) is 9.3 Å. The polaron is bound by 15.5 meV, and its mass is 0.37.", "Holes, at a point near k = (0, 1, 0.37): the conductivity mass is 0.67, and α uses ⟨√m⟩² = 0.73. Summed over the polar modes, α is 0.19, and with a mean phonon of 125 meV the length √(ħ/2mω) is 6.5 Å. The polaron is bound by 23.2 meV, and its mass is 0.69. By direction and band, the masses run from about 0.37 to 2.6 or more, so one mass stands for them only roughly.", "Each band within 0.12 eV of an edge is calculated out to 0.4 Å⁻¹ from it, and interpolated smoothly between the calculated directions. The conductivity mass is from the carriers' mean squared speed in those bands, by Boltzmann's weights. Their kT is set to two fifths of the phonons' energy, so that a parabolic band's current would be carried at that energy.", "For the coupling and the range of masses, a band is taken as a parabola in each direction, which understates α and the polaron's mass where it flattens further out. Where it doesn't reach the phonons' energy, the parabola is fitted where it comes nearest to that, and is rough. In the coupling, a split-off band counts by its Boltzmann factor at 300 K, or is left out if it's over 0.04 eV away and flat in some direction. A polaron's mass is the conductivity mass times the factor that Feynman's whole solution gives for the ellipsoid that best fits its band."]}, "run_times": {"this_property": ["r²SCAN DFPT Γ-point phonons, permittivity and Born charges with their ground state (28 atoms, 81 k-points, further k-points of its own for the field's response): 46 s on 16 vCPUs (Intel Xeon).", "r²SCAN single point with band energies, 2 runs (28 atoms, 48 k-points): 7 s (bands at 56 k-points) and 12 s (bands at 105 k-points) on 16 vCPUs (Intel Xeon).", "Together these used 17 vCPU-minutes."]}}